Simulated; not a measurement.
{"formula": "Zr3Ru3Ge2B", "space_group": "P-62m", "property": "plasma frequency and Fermi velocity", "method": {"name": "r²SCAN", "program": "Our DFT code and BoltzTraP2 26.3.1", "known_error": "In our tests on 28 metals, its plasma frequencies missed the measured ones by 13% in the median and were mostly too high, most of all in the magnets Fe and FeSn, at 1.7 and 2.6 times the measured."}, "notes": ["BoltzTraP2 interpolated the bands from 140 irreducible k-points. The sums over the Fermi surface are at 300 K, without spin–orbit coupling. The plasma frequency is Drude's, unscreened. All electrons are taken to have one mean free path λ, which isn't calculated. Correlations that make electrons heavier are left out."], "caution": "Some of these results are doubtful; see the notes after them.", "structure": {"cell": {"a": 6.767, "c": 3.492}, "sites": [["Zr", "3f", 0.3867, 0, 0], ["Ru", "3g", 0.7698, 0, 0.5], ["Ge", "2d", "1/3", "2/3", 0.5], ["B", "1a", 0, 0, 0]], "relaxed_in": "r²SCAN", "starting_structure": "a calculated one, made by putting other elements into a structure from the Materials Project or the Crystallography Open Database and relaxing it with the learned potential PET-OMat"}, "values": {"plasma_frequency_eV": 3.53, "rms_fermi_velocity_1e5_m_per_s": 4.58, "resistivity_times_mean_free_path_1e-16_ohm_m2": 18.7, "lowest_plasma_frequency_eV": 1.34, "highest_plasma_frequency_eV": 5.81, "resistivity_times_mean_free_path_along_best_axis_1e-16_ohm_m2": 6.96, "resistivity_times_mean_free_path_along_worst_axis_1e-16_ohm_m2": 120}, "ground_state": {"method": "r²SCAN", "program": "our DFT code", "energy_above_hull_meV_per_atom": 13, "magnetic_order": "none"}, "repeats": [{"of": "a sum over the Fermi surface", "report": ["Fermi surface at 300 K, on the structure that our DFT code relaxed, by BoltzTraP2 on VASP's bands in r²SCAN without spin–orbit coupling.", "The plasma frequency is 1.34 eV in the ab plane and 5.79 along c, with a root mean square of 3.52. The root-mean-square velocity is 4.56 × 10⁵ m/s. On its own k-mesh and at 300 K, this sum has 0.35 states per eV and atom at the Fermi level.", "With one mean free path for all electrons, the resistivity times that path is 120 × 10⁻¹⁶ Ω m² in the ab plane and 6.97 along c, with a harmonic mean of 18.7.", "Each run chooses its own uniform k-mesh, which here has 1,900 points, so part of any difference from another run may be the mesh's."], "run_times": {"this_calculation": ["BoltzTraP2, band interpolation and Boltzmann transport, 2 runs (9 atoms, 5 bands): 3 s (56 irreducible k-points) and 3 s (140 irreducible k-points) on 4 vCPUs (AMD EPYC)."]}}], "notes_on_the_results": {"notes": ["The plasma frequency is 1.34 eV in the ab plane and 5.81 along c, with a root mean square of 3.53. On their own k-mesh, these sums have 0.35 states per eV and atom at the Fermi level.", "The resistivity times λ is 120 × 10⁻¹⁶ Ω m² in the ab plane and 6.96 along c, with a harmonic mean of 18.7.", "Its free electrons move almost only along one direction. Such a metal often opens a gap by a Peierls distortion, which needs a larger cell or less symmetry than the relaxation allows."]}, "run_times": {"this_property": ["Our DFT code, r²SCAN single point with band energies, 2 runs (9 atoms, 396 k-points): 21 s (bands at 56 k-points) and 27 s (bands at 140 k-points) on 4 vCPUs (AMD EPYC).", "Our DFT code, r²SCAN single point with band energies (9 atoms, 396 k-points, bands at 320 k-points): 16 s on 16 vCPUs (AMD EPYC).", "BoltzTraP2, band interpolation and Boltzmann transport, 2 runs (9 atoms, 5 bands): 3 s (56 irreducible k-points) and 3 s (140 irreducible k-points) on 4 vCPUs (AMD EPYC).", "Together these used 7.9 vCPU-minutes."]}}